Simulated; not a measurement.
{"formula": "Ca2ZnSb2", "space_group": "P2_1/c", "property": "relaxed structure and formation energy", "method": {"name": "r²SCAN+rVV10", "program": "dft"}, "notes": ["DFT took every step of the relaxation. No distortion of lower symmetry was looked for, except any that an order of spins or orbitals brings, so the crystal may be unstable against one.", "The values with spin–orbit coupling rest on a further run, with no atom moved. All the others leave it out.", "The hull is built from a list of measured and predicted phases of these elements, in the same method. Most of those were relaxed by a learned potential and then loosely by DFT, which in a few left the potential's cell as it was.", "A label such as Ca1 counts that element's sites, in the structure's order.", "The formation energy is relative to fcc Ca, hcp Zn and rhombohedral Sb.", "Without spin–orbit coupling, a narrow gap in r²SCAN+rVV10 of a compound of Sb, Te, Hg or Tl can be too wide as well as too narrow.", "With spin–orbit coupling a gap in r²SCAN+rVV10 is usually too narrow, so it needn't be nearer the real one than the gap without."], "caution": "Some of these results are doubtful; see the notes after them.", "values": {"formation_energy_eV_per_atom": -0.945, "energy_above_hull_meV_per_atom": 11, "cohesive_energy_eV_per_atom": 3.29, "band_gap_eV": 0.58, "gap_is_direct": true, "least_direct_gap_eV": 0.58, "density_g_per_cm3": 4.66, "volume_Å3_per_atom": 27.73, "magnetic_order": "none", "formation_energy_with_spin_orbit_eV_per_atom": -0.945, "band_gap_with_spin_orbit_eV": 0.38, "least_direct_gap_with_spin_orbit_eV": 0.38, "dimensions_of_bonding": 3, "is_polar": false, "nearest_neighbours_Å": {"Zn–Sb": 2.63, "Ca–Sb": 3.11}, "neighbours": {"Ca1": "6 Sb at 3.15 to 3.55 Å and 1 Zn at 3.21 Å", "Ca2": "6 Sb at 3.11 to 3.49 Å and 4 Zn at 3.18 to 3.64 Å", "Zn": "4 Sb at 2.63 to 2.97 Å, 5 Ca at 3.18 to 3.64 Å and 1 Zn at 3.64 Å", "Sb1": "1 Zn at 2.63 Å and 6 Ca at 3.11 to 3.21 Å", "Sb2": "3 Zn (1 at 2.68, 1 at 2.70 and 1 at 2.97 Å) and 6 Ca at 3.21 to 3.55 Å"}, "shortest_distances_of_other_pairs_Å": {"Ca–Ca": 3.83}, "lowest_mixture_of_other_formulas": [{"formula": "Ca9Zn4Sb9", "space_group": "Pbam", "share_of_atoms": 0.929, "formation_energy_eV_per_atom": -0.973, "structure_is_from": "the Materials Project"}, {"formula": "Ca11Zn6Sb12", "space_group": "C2/m", "share_of_atoms": 0.048, "formation_energy_eV_per_atom": -0.919, "structure_is_by_analogy": true}, {"formula": "Ca4Zn51", "space_group": "R-3", "share_of_atoms": 0.023, "formation_energy_eV_per_atom": -0.193, "structure_is_from": "the Materials Project"}], "energy_above_that_mixture_meV_per_atom": 7}, "structure": {"cell": {"a": 9.162, "b": 7.909, "c": 7.655, "beta": 90.67}, "sites": [["Ca", "4e", 0.0961, 0.2435, 0.4994], ["Ca", "4e", 0.3543, 0.7134, 0.9909], ["Zn", "4e", 0.3786, 0.0837, 0.8314], ["Sb", "4e", 0.1311, 0.5693, 0.2554], ["Sb", "4e", 0.374, 0.0952, 0.2191]], "relaxed_in": "r²SCAN+rVV10", "before_relaxation": {"source": "a calculated one from the Alexandria database", "space_group": "P2_1/c", "cell": {"a": 9.258, "b": 7.995, "c": 7.729, "beta": 90.57}, "sites": [["Ca", "4e", 0.0961, 0.2435, 0.4993], ["Ca", "4e", 0.3546, 0.7134, 0.9905], ["Zn", "4e", 0.3796, 0.0831, 0.8308], ["Sb", "4e", 0.1308, 0.5695, 0.2552], ["Sb", "4e", 0.3716, 0.0949, 0.2194]]}}, "notes_on_the_results": {"notes": ["With a gap as narrow as this crystal's, r²SCAN+rVV10 can put the wrong valley lowest, as it does in Ge.", "Started from a learned potential's guess instead, DFT relaxes the crystal into another form, which isn't clearly lower.", "The crystal lies 11 meV per atom above another structure of this formula, one built by analogy with a form of Ca₂CdSb₂, in space group Pnma. That structure has a formation energy of −0.956 eV per atom and 27.7 Å³ per atom, and is listed with 20 atoms in its primitive cell. On its own mesh of k-points, that structure's gap is 0.4 eV in r²SCAN+rVV10 (a full calculation, which looks between those k-points, may find it up to 1 eV narrower, or closed).", "No moments survive from a start with parallel spins.", "The band gap is direct, at Γ."], "on_the_method": {"known_error": "On compounds with a large volume per atom in our tests, it missed measured formation enthalpies by 0.06 eV per atom and volumes by 1.7% on average. Its competing phases and elements may have used any of our builds. Put on one zero, their energies agreed within 0.13 meV per atom in nine of ten, but about one magnetic run in fifty ended in another state."}}, "run_times": {"relaxation_and_ground_state": ["The learned potential PET-MAD, first guess at the structure, which DFT may not use (20 atoms): 13 s on 4 vCPUs (Intel Xeon).", "r²SCAN+rVV10 single point, 6 runs (20 atoms): from 15 s (3×3×3 k-mesh, spin-polarised) to 29 s (96 k-points) on 16 vCPUs (Intel Xeon), summing to 2.2 min.", "r²SCAN+rVV10 single point (20 atoms, 24 k-points): 20 s on 4 vCPUs (AMD EPYC).", "r²SCAN+rVV10 relaxation, 5 runs (20 atoms): from 10 s (36 k-points, 4 steps) to 34 s (36 k-points, 5 steps) on 16 vCPUs, summing to 1.7 min.", "r²SCAN+rVV10 single point with band energies, 2 runs (20 atoms, 48 k-points): 18 s (bands at 5 k-points) and 53 s (bands at 96 k-points) on 16 vCPUs.", "r²SCAN+rVV10+SOC single point with band energies, 2 runs (20 atoms, 24 k-points): 47 s (bands at 11 k-points) and 68 s (with a search for the band edges over many further k-points) on 16 vCPUs (Intel Xeon).", "Together these used 1.9 vCPU-hours."]}}